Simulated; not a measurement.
{"formula": "Na3LiPb2O6", "space_group": "C2/m", "property": "electric field gradients and quadrupole couplings", "method": {"name": "r²SCAN", "program": "dft", "known_error": "In our tests on 74 crystals, 83 quadrupole couplings of various elements lay typically 10% from the measured ones, and within 25% four times in five, though small ones can be far off."}, "notes": ["The gradients are for atoms at rest. Vzz is the tensor's principal value of largest size. A coupling is the size of eQVzz/h, for the isotope's tabulated quadrupole moment Q (Stone, IAEA, INDC(NDS)-0833, 2021). A site's number counts its element's sites in the structure's order.", "Spin–orbit coupling is left out, which can move the gradients at and beside Pb. In our tests it moved some heavy elements' by next to nothing, and Bi's in Bi₂Se₃ by over half.", "We haven't compared a gradient at Pb with measurement, so the known error doesn't cover it.", "The remaining notes are on the crystal's structure and ground state.", "The gap in r²SCAN is typically 20 to 30% too narrow, by our tests."], "values": {"sites": {"Na1": {"Vzz_1e21_V_per_m2": -0.82, "asymmetry": 0.25, "Vzz_axis": "at 14° to its shortest bond (to O)", "isotope": "23Na", "quadrupole_coupling_size_MHz": 2.06, "highest_NQR_line_MHz": 1.04}, "Na2": {"Vzz_1e21_V_per_m2": -0.49, "asymmetry": 0.66, "Vzz_axis": "at 43° to its shortest bond (to O)", "isotope": "23Na", "quadrupole_coupling_size_MHz": 1.23, "highest_NQR_line_MHz": 0.661}, "Li": {"Vzz_1e21_V_per_m2": 0.019, "asymmetry": 0.59, "isotope": "7Li", "quadrupole_coupling_size_MHz": 0.018, "highest_NQR_line_MHz": 0.01}, "Pb": {"Vzz_1e21_V_per_m2": 7.2, "asymmetry": 0.19}, "O1": {"Vzz_1e21_V_per_m2": -7.48, "asymmetry": 0.54, "isotope": "17O", "quadrupole_coupling_size_MHz": 4.63, "highest_NQR_line_MHz": 1.32}, "O2": {"Vzz_1e21_V_per_m2": -7.69, "asymmetry": 0.53, "isotope": "17O", "quadrupole_coupling_size_MHz": 4.76, "highest_NQR_line_MHz": 1.36}}}, "structure": {"cell": {"a": 5.627, "b": 9.75, "c": 5.76, "beta": 108.86}, "sites": [["Na", "2a", 0, 0, 0], ["Na", "4g", 0, 0.3418, 0], ["Li", "2d", 0, 0.5, 0.5], ["Pb", "4h", 0, 0.1672, 0.5], ["O", "4i", 0.2281, 0, 0.7188], ["O", "8j", 0.2466, 0.3272, 0.7205]], "relaxed_in": "r²SCAN", "starting_structure": "a calculated one from the Open Quantum Materials Database"}, "ground_state": {"method": "r²SCAN", "program": "dft", "energy_above_hull_meV_per_atom": 0, "magnetic_order": "none"}, "run_times": {"this_property": ["r²SCAN single point with electric field gradients (12 atoms, 294 k-points): 25 s on 4 vCPUs (Intel Xeon)."]}}